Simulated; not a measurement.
{"formula": "UFeAl", "space_group": "Amm2", "property": "orbital make-up of the electronic states", "method": {"name": "r²SCAN, with Löwdin's projections of the states", "program": "our DFT code", "known_error": "In our tests on 61 crystals, our DFT code and VASP agreed within 0.05 eV on a centre and 1 point on a share nine times in ten, but another choice of orbitals often changes a share by 10 to 60% of itself, and typically moves a centre by 0.1 eV, or by 0.3 for an early metal's d and 0.7 for a metal's p."}, "notes": ["Our DFT code projects the states on free atoms' orbitals, made orthogonal by Löwdin's method, and our own script averages over energy, so counts and shares are approximate.", "A shell's centre is the mean energy of the middle 80% of its filled states, over all its element's atoms, and its marks are the means around their 10% and 90% points. Its count includes its share of the bonds, so a formally empty shell has one too.", "Energies are from the Fermi level, and states are counted down to −12 eV, or −17 for U 6d and Al 3p. A shell may have gaps between its marks, so its centre is a mean and needn't be a level. Weight in a distant band can pull a mark far out, and the centre too.", "In reality the 5f states of U are much changed by spin–orbit coupling and by correlation, which are left out, so their figures are only a rough guide.", "Densities of states are of both spins, and are converged to about 5%, except beside narrow peaks and in dips. Those at the Fermi level are averaged over about 0.1 eV, so beside a steep edge they take in its tail.", "The rest of the states lies in shells that aren't named, such as most elements' outer s, or in no orbital, as between the atoms. Most metals' empty p shells aren't projected on, so their neighbours' counts and shares take in part of that weight.", "The d shell of U is wide enough to take in part of the neighbours' states, so its weight in the filled states and at the Fermi level can be too high.", "The remaining notes are on the crystal's structure and ground state.", "r²SCAN puts the magnetic metals Cr, Fe and Co too low in energy beside many of their compounds, so one that has been made can seem unstable, most of all where that element is among its competing phases.", "A partly filled 5f shell has several states in r²SCAN, and a calculation can end in one that is up to 0.1 eV per atom above the lowest, with another gap and another ranking of the magnetic orders. In our tests, r²SCAN's volumes for metals with moments on uranium ran from 4% too small to 7% too large. An order of the 5f electrons can distort a crystal far more here than it really does: in our tests it strained a cubic one by 3.5%.", "DFT can miss strong correlation in the 5f bands of uranium, so the real states at the Fermi level may be quite different.", "r²SCAN can give a metal moments that are too large, or that the real one lacks, and can choose the wrong order."], "caution": "The crystal's structure or ground state is in some doubt; see the notes after the results.", "values": {"filled_shells": {"U 6d": {"electrons_per_atom": 3.1, "centre_eV": -2.61, "lower_mark_eV": -5.3, "upper_mark_eV": -0.6}, "U 5f": {"electrons_per_atom": 2.9, "centre_eV": -0.85, "lower_mark_eV": -2.5, "upper_mark_eV": -0.1}, "Fe 3d": {"electrons_per_atom": 6.8, "centre_eV": -2.26, "lower_mark_eV": -3.5, "upper_mark_eV": -0.8}, "Al 3p": {"electrons_per_atom": 2.0, "centre_eV": -2.76, "lower_mark_eV": -5.9, "upper_mark_eV": -0.6}}, "states_at_the_fermi_level_per_eV_per_atom": 1.12, "mean_states_per_eV_per_atom_in_ranges_from_the_fermi_level": {"−1.5 to 0 eV": 1.29, "−0.3 to 0 eV": 1.33, "0 to 0.3 eV": 0.89, "0 to 1.5 eV": 1.42}, "shares_at_the_fermi_level_percent": {"U 5f": 58, "Fe 3d": 15, "U 6d": 15, "Al 3p": 7, "the rest": 5}, "states_at_the_fermi_level_per_eV_per_atom_of_its_element": {"U 6d": 0.51, "U 5f": 1.93, "Fe 3d": 0.51, "Al 3p": 0.25}}, "structure": {"cell": {"a": 4.174, "b": 11.732, "c": 6.377}, "sites": [["U", "2a", 0, 0, 0], ["U", "4d", 0, 0.2142, 0.3818], ["Fe", "2a", 0, 0, 0.6681], ["Fe", "4e", 0.5, 0.1688, 0.1092], ["Al", "2b", 0.5, 0, 0.3691], ["Al", "4e", 0.5, 0.1198, 0.7144]], "relaxed_in": "r²SCAN", "starting_structure": "a calculated one from the Open Quantum Materials Database"}, "ground_state": {"method": "r²SCAN", "program": "our DFT code", "energy_above_hull_meV_per_atom": 117, "magnetic_order": "ferrimagnetic", "kind_of_order_is_decided_in_this_method": false}, "notes_on_the_results": {"notes": ["Within 1.5 eV of the Fermi level the density of states, per eV and atom and averaged over about 0.1 eV, is highest (2.73) at the upper end of that range. Within 1.5 eV of the Fermi level it is lowest (0.81) at +0.20 eV.", "The remaining notes are on the crystal's structure and ground state.", "The crystal's relaxation moved far from the starting structure.", "The crystal's relaxation began in space group P-62m with 9 atoms in the primitive cell, and didn't keep that symmetry.", "The crystal lies 117 meV per atom above another structure of this formula, one from Alexandria in space group C2/m.", "The ground state's moments on uranium are the spins alone, without the orbital moments that spin–orbit coupling brings. The real moments on uranium, and their order, may be quite different, and in many such metals they vanish.", "The magnetic order is undecided, since the runs disagree on how the lowest states rank.", "Against the structure on which the magnetic orders were first compared, the lowest one's relaxation strains the crystal by up to 3.2% and shifts atoms by up to 0.41 Å."]}, "run_times": {"this_property": ["Our DFT code, r²SCAN single point with density of states (9 atoms, 441 k-points, 2,304-point k-mesh for the density of states, spin-polarised): 2.5 min on 16 vCPUs (AMD EPYC)."]}}